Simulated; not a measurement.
{"formula": "BiSc6Te5", "space_group": "C2/m", "property": "Bader charges", "method": {"name": "r²SCAN+rVV10, with Bader's analysis of the density", "program": "our DFT code", "known_error": "In our tests on over 100 crystals, our DFT code's and VASP's mean charges of an element differed by 0.01 e in the median, and by about 0.3 e at most, in perchlorates, where our DFT code's match a calculation with all the electrons."}, "notes": ["A Bader charge is not an oxidation state: in a salt it's usually smaller, and in an alloy it also counts how the atoms share the space.", "Our own script averages the atoms' charges, and gives any maximum of the density on a bond between two like atoms of a non-metal or metalloid to those atoms.", "Electrons between the atoms, as in an electride, count as an atom's unless the density has a maximum there.", "The values leave out spin–orbit coupling."], "values": {"mean_charges_e": {"Bi": -1.63, "Sc": 1.52, "Te": -1.49}, "mean_basin_volumes_Å3": {"Bi": 39.7, "Sc": 12.6, "Te": 38.0}}, "structure": {"cell": {"a": 7.199, "b": 12.472, "c": 7.206, "beta": 109.47}, "sites": [["Bi", "2a", 0, 0, 0], ["Sc", "4i", 0.2494, 0, 0.7465], ["Sc", "8j", 0.2486, 0.3336, 0.7471], ["Te", "2d", 0, 0.5, 0.5], ["Te", "4g", 0, 0.3331, 0], ["Te", "4h", 0, 0.1667, 0.5]], "relaxed_in": "r²SCAN+rVV10", "starting_structure": "a calculated one from the Alexandria database"}, "ground_state": {"method": "r²SCAN+rVV10", "program": "our DFT code", "energy_above_hull_meV_per_atom": 63, "magnetic_order": "none"}, "run_times": {"this_property": ["Our DFT code, r²SCAN+rVV10 single point with Bader charges (12 atoms, 288 k-points): 19 s on 16 vCPUs (AMD EPYC)."]}}